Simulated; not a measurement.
{"material": "amorphous Si₇₈La₂₂ oxide", "family": "silicate glasses and oxynitrides", "design": {"base": "Si", "second": "La", "second_percent": 22, "third": null, "third_percent": 0, "fourth": null, "fourth_percent": 0, "nitrogen": 0}, "nominal_atomic_percent": {"La": 7.61, "O": 65.4, "Si": 26.99}, "method": "One cell of this glass, which learned potentials quenched from the melt and DFT then relaxed. One cell's values scatter about the glass's. Springs kept the hot anions from pairing. So fast a quench leaves more disorder than a real glass has, and the composition may really crystallise or unmix. VASP then calculated the cells in r²SCAN+rVV10 at one k-point, without spin. A cell counts as relaxed if no force is over 0.15 eV/Å. A learned potential proposes how the ions follow a strain or a field, and directions in which it slides are pinned. That can leave one cell's modulus a fifth too high. The moduli are Voigt's averages, an upper bound. Neighbours are counted within 1.32 times the cation's usual distance to its three nearest anions, and their means are over the cations. The mean bond length averages each kind of bond's median. The formation energy is from the elements' crystals and molecules, whose runs had their own cutoff and k-meshes, with no correction. The electrons' responses are plain r²SCAN's. The spectrum is of independent electrons on a finer mesh, with the empty bands raised by HSE06's shift. Tauc's line is fitted where α is 30,000 to 200,000 per cm, and no gap is given where it ends well below the cells' lowest transitions. The index is at 633 nm, from ε∞ in a finite field, with that spectrum's dispersion.", "check_against_measurements": {"summary": "Against measurements on dense films and bulk glasses of oxides and oxynitrides, this method's mean error, and its root-mean-square error in a change, were: density 1% low and 5% (45 cases); Young's modulus 18% low and 21% (29 cases); index 1% high and 3% (34 cases); dielectric constant κ 3% low and 37% (76 cases); Tauc gap 13% low and 23% (31 cases, and 1 with no value). Over amorphous materials of all sorts, they were 1% high and 2% for 50 bond lengths, and 1% high and 13% for 53 coordination numbers. No formation energy or thermal conductivity was compared.", "properties": {"density": {"bar": "met", "least_change_taken_as_resolved": "12%"}, "Young's modulus": {"bar": "missed, with an error in a change of 21% (23% among films), against a bar of 11% and 64% for predicting no change", "least_change_taken_as_resolved": "26%"}, "refractive index": {"bar": "missed, with an error in a change of 4.1% among films, against a bar of 3.5% and 19% for predicting no change", "least_change_taken_as_resolved": "7%"}, "dielectric constant κ": {"bar": "missed, with an error in a change of 37% (45% among films), against a bar of 15% and 90% for predicting no change", "least_change_taken_as_resolved": "57%"}, "Tauc gap": {"bar": "missed, with an error in a change of 23%, against a bar of 9% and 39% for predicting no change", "least_change_taken_as_resolved": "26%"}, "mean bond length": {"bar": "missed, with an error in a change of 2.7% among films, against a bar of 2% and 22% for predicting no change", "least_change_taken_as_resolved": "4%"}, "mean coordination number": {"bar": "missed, with an error in a change of 13% (15% among films), against a bar of 10% and 69% for predicting no change", "least_change_taken_as_resolved": "17%"}}}, "atoms_in_the_cell": {"La": 8, "O": 68, "Si": 28}, "density_g_per_cm3": 3.261, "youngs_modulus_gpa": 68.783, "mean_coordination": 4.583, "mean_bond_length_angstrom": 1.903, "formation_energy_ev_per_atom": -3.15, "static_dielectric_constant": 7.286, "refractive_index": 1.608, "tauc_gap_ev": 6.702, "bulk_modulus_gpa": 49.134, "shear_modulus_gpa": 27.151, "electronic_dielectric_constant": 2.553, "hse06_gap_between_levels_at_gamma_ev": 6.323, "failures": [], "structure_from_the_learned_potential": {"cubic_cell_side_angstrom": 11.503, "positions_angstrom": {"La": [[7.811, 9.931, 4.938], [7.441, 2.9, 4.755], [1.734, 6.33, 3.485], [1.377, 0.711, 11.185], [10.468, 6.142, 0.35], [0.372, 9.908, 3.075], [4.6, 5.46, 5.766], [9.627, 9.864, 0.289]], "O": [[5.545, 3.071, 8.926], [3.69, 10.358, 8.132], [10.355, 9.647, 8.962], [4.598, 8.66, 1.899], [3.343, 4.453, 3.952], [1.598, 8.971, 9.016], [10.958, 2.007, 4.072], [3.638, 11.278, 3.058], [4.142, 7.881, 8.879], [10.223, 8.131, 2.12], [0.793, 8.156, 4.774], [0.966, 5.25, 1.398], [1.668, 2.994, 2.52], [10.165, 5.141, 9.931], [5.561, 4.574, 10.986], [10.104, 0.692, 0.096], [9.551, 1.503, 6.202], [9.205, 4.21, 5.021], [11.071, 5.446, 6.566], [1.31, 3.3, 7.003], [0.596, 10.008, 0.555], [2.29, 10.146, 4.872], [4.257, 6.749, 0.12], [4.99, 9.481, 4.34], [1.48, 3.047, 11.332], [6.548, 5.007, 4.215], [8.312, 7.892, 11.317], [2.983, 8.975, 11.363], [4.385, 11.447, 5.724], [3.879, 7.103, 3.996], [10.271, 10.986, 4.616], [6.409, 7.566, 3.458], [10.659, 2.79, 1.623], [1.683, 8.195, 2.011], [6.804, 7.64, 9.075], [0.499, 9.799, 6.878], [5.894, 0.481, 1.753], [2.312, 5.664, 6.262], [8.202, 10.578, 2.027], [9.026, 0.39, 8.591], [7.915, 9.905, 9.817], [5.355, 5.579, 8.491], [7.492, 2.196, 7.279], [8.99, 3.126, 11.132], [5.395, 0.812, 7.847], [0.675, 0.616, 2.206], [5.756, 8.904, 11.101], [2.488, 2.096, 4.883], [0.542, 4.386, 4.713], [8.231, 1.756, 1.74], [9.637, 2.928, 8.541], [5.437, 3.105, 6.224], [0.754, 11.452, 9.108], [4.241, 2.22, 2.847], [8.376, 6.23, 2.552], [7.331, 0.66, 3.951], [10.574, 6.179, 3.853], [3.457, 4.453, 1.092], [3.471, 0.788, 0.644], [5.85, 5.557, 1.815], [7.666, 4.535, 9.358], [5.59, 7.38, 6.664], [8.947, 8.143, 4.462], [2.714, 8.38, 6.741], [2.842, 1.246, 7.38], [0.569, 0.889, 6.118], [8.298, 9.845, 7.11], [0.488, 7.593, 11.179]], "Si": [[4.761, 5.318, 0.654], [4.319, 0.809, 1.967], [1.52, 9.035, 5.878], [6.066, 4.486, 9.475], [5.884, 2.321, 7.557], [3.034, 8.871, 8.262], [3.026, 2.951, 3.62], [1.044, 4.736, 6.3], [1.886, 4.006, 0.994], [10.715, 0.882, 5.239], [7.173, 8.51, 10.378], [5.501, 7.211, 8.23], [7.417, 0.444, 2.331], [9.151, 3.952, 9.719], [4.039, 0.169, 7.292], [6.814, 6.041, 3.019], [3.816, 10.604, 4.489], [4.9, 8.153, 3.389], [10.53, 5.043, 5.042], [8.876, 10.269, 8.513], [1.795, 1.902, 6.349], [1.465, 8.608, 0.44], [4.41, 8.35, 0.325], [0.193, 2.059, 2.641], [8.993, 1.722, 7.716], [9.473, 7.265, 3.27], [9.487, 2.029, 0.712], [0.418, 10.028, 8.51]]}}, "structure_relaxed_by_dft": {"cubic_cell_side_angstrom": 11.499, "positions_angstrom": {"La": [[7.828, 9.919, 4.927], [7.448, 2.886, 4.774], [1.744, 6.318, 3.481], [1.362, 0.729, 11.162], [10.452, 6.15, 0.33], [0.409, 9.924, 3.083], [4.614, 5.462, 5.76], [9.639, 9.862, 0.287]], "O": [[5.526, 3.055, 8.931], [3.681, 10.342, 8.117], [10.342, 9.627, 8.953], [4.606, 8.693, 1.904], [3.351, 4.446, 3.958], [1.591, 8.958, 9.016], [10.961, 2.021, 4.081], [3.621, 11.261, 3.054], [4.142, 7.874, 8.887], [10.233, 8.146, 2.121], [0.792, 8.139, 4.763], [0.95, 5.259, 1.402], [1.66, 3.013, 2.524], [10.154, 5.158, 9.908], [5.547, 4.588, 10.975], [10.101, 0.698, 0.101], [9.541, 1.493, 6.198], [9.223, 4.191, 4.995], [11.068, 5.444, 6.561], [1.289, 3.29, 7.012], [0.606, 10.023, 0.571], [2.292, 10.126, 4.883], [4.252, 6.762, 0.15], [4.991, 9.482, 4.352], [1.464, 3.053, 11.338], [6.569, 5.006, 4.216], [8.318, 7.888, 11.317], [2.981, 8.981, 11.353], [4.367, 11.467, 5.716], [3.889, 7.098, 3.978], [10.279, 10.985, 4.593], [6.419, 7.569, 3.45], [10.643, 2.801, 1.634], [1.697, 8.193, 2.012], [6.8, 7.634, 9.083], [0.487, 9.778, 6.871], [5.881, 0.473, 1.747], [2.329, 5.65, 6.27], [8.204, 10.579, 2.01], [9.041, 0.392, 8.601], [7.913, 9.906, 9.821], [5.357, 5.574, 8.478], [7.492, 2.185, 7.291], [8.998, 3.144, 11.127], [5.401, 0.792, 7.844], [0.678, 0.63, 2.211], [5.756, 8.911, 11.098], [2.472, 2.089, 4.883], [0.56, 4.382, 4.714], [8.212, 1.765, 1.731], [9.649, 2.931, 8.535], [5.436, 3.099, 6.228], [0.74, 11.437, 9.091], [4.214, 2.206, 2.833], [8.391, 6.235, 2.539], [7.327, 0.657, 3.945], [10.59, 6.168, 3.835], [3.449, 4.468, 1.106], [3.448, 0.772, 0.632], [5.866, 5.551, 1.809], [7.655, 4.513, 9.344], [5.584, 7.388, 6.66], [8.952, 8.117, 4.472], [2.705, 8.351, 6.744], [2.845, 1.254, 7.385], [0.565, 0.872, 6.123], [8.272, 9.868, 7.111], [0.468, 7.622, 11.181]], "Si": [[4.759, 5.323, 0.66], [4.3, 0.794, 1.956], [1.515, 9.009, 5.88], [6.053, 4.476, 9.466], [5.881, 2.308, 7.563], [3.027, 8.852, 8.263], [3.017, 2.946, 3.623], [1.049, 4.734, 6.311], [1.878, 4.016, 1.0], [10.712, 0.885, 5.234], [7.172, 8.511, 10.38], [5.501, 7.209, 8.229], [7.405, 0.445, 2.32], [9.149, 3.958, 9.704], [4.034, 0.166, 7.292], [6.828, 6.041, 3.014], [3.812, 10.603, 4.491], [4.91, 8.162, 3.387], [10.54, 5.038, 5.033], [8.87, 10.269, 8.514], [1.785, 1.896, 6.356], [1.469, 8.617, 0.446], [4.411, 8.367, 0.333], [0.192, 2.073, 2.645], [8.998, 1.72, 7.718], [9.493, 7.264, 3.269], [9.479, 2.041, 0.714], [0.41, 10.007, 8.502]]}}, "run_times": ["melt and quench on the learned potential PET-MAD-S 1.6, 2 runs (101 atoms): 6,227 to 6,535 s each on 4 vCPUs (Intel Xeon).", "r²SCAN+rVV10 relaxation in VASP, 6 runs (101 to 104 atoms): 324 to 474 s each on 16 vCPUs (AMD EPYC, Intel Xeon).", "r²SCAN response to a field in VASP, 4 runs (101 to 104 atoms): 1,064 to 2,120 s each on 16 vCPUs (AMD EPYC, Intel Xeon).", "r²SCAN response to a field in VASP (again, by damped steps, as the Born charges had missed their sum rule), 2 runs (101 atoms): 1,670 to 1,953 s each on 16 vCPUs (AMD EPYC).", "r²SCAN+rVV10 force constants in VASP, 4 runs (101 to 104 atoms): 430 to 1,090 s each on 16 vCPUs (AMD EPYC, Intel Xeon).", "r²SCAN+rVV10 elastic constants in VASP, 6 runs (101 to 104 atoms): 887 to 1,551 s each on 16 vCPUs (AMD EPYC, Intel Xeon).", "HSE06 levels in VASP, 4 runs (101 to 104 atoms): 192 to 253 s each on 16 vCPUs (Intel Xeon).", "r²SCAN optical spectrum in VASP, 4 runs (101 to 104 atoms): 637 to 1,212 s each on 16 vCPUs (AMD EPYC).", "melt and quench on the learned potential PET-MAD-S 1.6 (with VASP's single points, to correct its pressure), 4 runs (104 atoms): 5,737 to 8,808 s each on 4 vCPUs (AMD EPYC)."]}